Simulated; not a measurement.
{"what": "Modifying a surface, as before an etch: added S, on bare TiN(100)", "coverage": "2 S atoms in the cell, which is 2.8 per nm², or 1/4 for each (1×1) cell of the unreconstructed face", "series": "The coverage changes, through 1, 2, 4, 6, 8 and 12 in the cell.", "method": "Plane-wave PAW DFT in our DFT code, with a smooth cutoff centred on 570 eV, a shifted 4×4 mesh, a dipole correction, and Gaussian smearing of 0.2 eV, extrapolated to zero. Slabs and gases were relaxed in r²SCAN+rVV10. RPBE and rev-vdW-DF2 are single points on the r²SCAN+rVV10 structures and lattice, and of those only rev-vdW-DF2 has dispersion. The cell keeps the untreated lattice, so a modified layer can be strained. Energies have no zero-point, thermal or spin–orbit terms, and none is a barrier. Each slab's energy had a search for lower electronic states, spin-polarised ones included. Each gas is the lowest of a few shapes, in each functional's own lowest spin, which needn't be the measured ground state.", "starting_surface": "Ti₃₂N₃₂, over 71.4 Å². The slab was cut from the bulk crystal, with 4 atomic layers. The lowest 2 are held at the bulk's places.", "search": "Basin hopping with short anneals, on the learned potentials PET-MAD-XS and PET-MAD-S (1.6), which have no spin, tried 6,127 structures, with the added atoms on the surface, in its bonds and beneath it. The lowest structures on like materials, at a lower coverage (repeated at other sites) and with other added elements were also tried here, first on a learned potential. The surface's own atoms could move, but none was added or lost. A structure didn't count if a molecule had come off, if two like added atoms had bonded, if one lay among the held atoms, or if it stood over 6 Å above the starting top. DFT calculated 7 of them and relaxed 3, with PET-MAD-S choosing the optimiser's steps. DFT ranked them without spin, apart from the few that had a search for lower states. The lowest in this cell needn't be the real surface's form, nor one that it can reach.", "known_errors": "This surface's values haven't been checked against measurements. On elemental metals, r²SCAN+rVV10 overbound 14 measured adatoms by a mean 12% of their bonds (0.41 eV), and RPBE erred by 5%. Against nine measured enthalpies of reactions among main-group gases, the bare electronic energies were off by a mean 2% (0.16 eV) in r²SCAN+rVV10, 8% in RPBE, 5% in rev-vdW-DF2 and 2% in HSE06. Against four of tungsten's fluorides, which also lack spin–orbit coupling, r²SCAN+rVV10 overbound by a mean 7% (0.9 eV). Removal energies haven't been checked against measurements, and aren't etch rates. They can jump by several eV between coverages, with how well the hole heals. Of about 1,600 whose remaining atoms another calculation also reached, a fifth were over 10% lower with the rest in its lowest known form. RPBE's removal energies can be far below the others'. In one test each on Si, TiN and HfO₂, relaxing the slabs in RPBE at its own volume raised them by 1, 5 and 19% (up to 0.65 eV), which closed under a fifth of that difference. A second search, twice as hard and from another seed, ended over 0.05 eV a cell above or below the first in 3 of 78 plain overlayers, and in 33 of 76 rebuilt layers. Those 33 differed by a median 3% of the mean reaction energy (0.04 eV), and four by over 10%. On the same structures and one k-point, VASP differed from our DFT code by a mean 0.7% in both 173 reaction energies (0.01 eV) and 100 removal energies (0.03 eV). Lower structures can still have been missed. A rebuilt layer's shift of levels depends on the structure that its search ended in, which all the methods share. In 76 such layers a second search moved it by a mean 22% (0.24 eV) in r²SCAN+rVV10, and by up to 2 eV, with a change of sign. It moved 78 plain overlayers' shifts by a mean 4%, and seven of those by 0.05 to 0.5 eV. We relaxed six structures on this face again in r²SCAN+rVV10, on a slab with two more free layers. That raised their mean reaction energies by 1 to 5% (0.05 to 0.13 eV), and moved their changes of the work function by at most 4%.", "lowest_structure_in_r²SCAN+rVV10": "Back bonds broken in the cell: 2. Added atoms that lie beneath a neighbour: 0.", "reaction_energies_eV (negative is downhill)": [{"reaction": "1/2 S₂(g) → S(surface)", "mean_from_the_starting_surface": {"r²SCAN+rVV10": -1.57, "RPBE": -1.11, "rev-vdW-DF2": -1.34}, "methods_on_its_sign": "they agree", "mean_from_1_to_2_in_the_cell": {"r²SCAN+rVV10": -1.36, "RPBE": -0.9, "rev-vdW-DF2": -1.17}}, {"reaction": "S(g) → S(surface)", "mean_from_the_starting_surface": {"r²SCAN+rVV10": -3.99, "RPBE": -3.45, "rev-vdW-DF2": -3.8}, "methods_on_its_sign": "they agree"}, {"reaction": "H₂S(g) → S(surface) + H₂(g)", "mean_from_the_starting_surface": {"r²SCAN+rVV10": -0.75, "RPBE": -0.34, "rev-vdW-DF2": -0.57}, "methods_on_its_sign": "they agree"}], "taking_off_an_atom": {"about": "The energy to take one atom of the surface into the gas, alone or with ligands from within 5 Å. PET-MAD-S ranked up to 12 unlike atoms that have enough within that reach, mostly with only their own and the nearest others, and DFT relaxed what the easiest of those left behind. That had no further search, so each value is an upper bound on its reaction's energy in this cell. A lone atom was taken from a modified site. Bonds and moves are net changes, since a like atom can drop into the hole. Only these products were tried.", "from_this_surface": [{"leaves_as": "TiS(g)", "its_unpaired_electrons_in_r²SCAN+rVV10": 2, "energy_eV": {"r²SCAN+rVV10": 7.2, "RPBE": 6.06, "rev-vdW-DF2": 7.27}, "methods_on_the_sign": "they agree", "bonds_cut": {"Ti–N": 4}, "its_ligands": "It had 1 of its 1 ligand already.", "atoms_tried": 2, "largest_move_of_the_rest_Å": 0.09}], "from_the_starting_surface": [{"leaves_as": "Ti(g)", "its_unpaired_electrons_in_r²SCAN+rVV10": 4, "energy_eV": {"r²SCAN+rVV10": 8.52, "RPBE": 8.07, "rev-vdW-DF2": 9.17}, "methods_on_the_sign": "they agree", "bonds_cut": {"Ti–N": 5}, "atoms_tried": 1, "largest_move_of_the_rest_Å": 0.13}]}, "the_modified_layer": {"about": "All in r²SCAN+rVV10, as means over each group. For the surface's own atoms, two numbers are the values before and after the modification. Bonds are judged by distance. A back bond joins two of the starting surface's atoms, other than H and terminal groups, and counts as broken once it's 25% longer or another atom has gone into it. ICOHP (more negative for a stronger covalent bond, and not a bond energy) and the bond order ICOBI come from our DFT code's own, still provisional projection, and compare only between bonds of the same elements. Bader's charges are left out where their basins are in doubt. Löwdin's depend on the projection, and show only trends.", "added_atoms": [{"atoms": "2 S, bonded to 1 Ti", "height_over_those_Å": 2.11, "Bader_charge_e": -0.79, "Löwdin_charge_e": -0.4, "S–Ti": {"length_Å": 2.109, "ICOHP_eV": -7.02, "ICOBI": 1.96}}], "lowest_and_highest_added_atom_over_the_starting_top_Å": [2.5, 2.5], "mean_distance_to_the_nearest_like_added_atom_Å": {"S": 5.97}, "the_surface's_atoms": [{"atoms": "2 Ti, bonded to 1 S of the added atoms", "rise_Å": 0.55, "Bader_charge_e": [1.84, 1.86], "change_of_Löwdin_charge_e": -0.04, "back_bonds_an_atom": {"before": 5.0, "kept": 4.0, "broken": 1.0}, "kept_back_bonds": {"to": "N", "length_Å": [2.118, 2.183], "ICOHP_eV": [-3.39, -2.84], "ICOBI": [0.551, 0.443]}}], "broken_back_bonds_in_the_cell": 2}, "levels_eV": {"work_function_before_and_after": {"r²SCAN+rVV10": [2.8, 5.81], "RPBE": [2.63, 5.6], "rev-vdW-DF2": [3.19, 5.88]}, "its_change": {"r²SCAN+rVV10": 3.01, "RPBE": 2.96, "rev-vdW-DF2": 2.69}}, "other_structures": {"others_that_r²SCAN+rVV10_relaxed_to_within_0.01_to_0.2_eV_a_cell": 2, "some_with_other_sites_or_bonds (which needn't be the next lowest)": [{"r²SCAN+rVV10_energy_above_this_one_eV_a_cell": 0.2, "added_atoms": "2 S bonded to 2 Ti. Broken bonds of the surface's own: 1."}]}, "structure": {"about": "Relaxed in r²SCAN+rVV10, in Cartesian Å, and without its 32 deepest atoms.", "cell": [[8.449, 0.0, 0.0], [0.0, 8.449, 0.0], [0.0, 0.0, 26.0]], "added": ["S 0.01 4.22 10.88", "S 4.23 8.45 10.88"], "others": ["Ti 8.45 4.22 8.77", "Ti 4.22 8.45 8.77", "N 2.09 8.45 8.32", "N 6.31 4.22 8.32", "N 4.22 6.31 8.32", "N 4.22 2.14 8.32", "N 8.45 2.09 8.32", "N 8.45 6.36 8.32", "N 2.14 4.22 8.32", "N 6.36 8.45 8.32", "Ti 2.11 2.11 8.25", "Ti 6.34 6.34 8.25", "Ti 2.11 6.34 8.25", "Ti 6.34 2.11 8.25", "Ti 0.00 0.00 8.23", "Ti 4.22 4.22 8.23", "N 0.00 0.00 6.27", "N 4.22 4.22 6.27", "N 2.11 2.11 6.25", "N 6.34 2.11 6.25", "N 6.34 6.34 6.25", "N 2.11 6.34 6.25", "N 0.00 4.22 6.23", "N 4.22 0.00 6.23", "Ti 2.16 0.00 6.22", "Ti 6.39 4.22 6.22", "Ti 0.00 2.16 6.22", "Ti 4.22 6.39 6.22", "Ti 0.00 6.29 6.22", "Ti 4.22 2.06 6.22", "Ti 6.29 0.00 6.22", "Ti 2.06 4.22 6.22"]}, "run_times": ["r²SCAN+rVV10 relaxation of the starting surface in our DFT code, with other functionals' single points (64 atoms): 906 s on 16 vCPUs (AMD EPYC).", "r²SCAN+rVV10 relaxations of a gas in our DFT code, with other functionals' single points, 6 runs (1 to 3 atoms): 29 to 1,907 s each on 8 vCPUs (AMD EPYC, AMD EPYC 9755).", "relaxations with the treatment undone, on the learned potential PET-MAD-S (1.6): 23 s on 32 vCPUs (AMD EPYC).", "r²SCAN+rVV10 relaxations of the surfaces that products leave behind, in our DFT code, with other functionals' single points, 2 runs (63 to 64 atoms): 399 to 724 s each on 32 vCPUs (AMD EPYC, Intel Xeon 6975P-C).", "basin hopping on the learned potentials PET-MAD-XS and PET-MAD-S (1.6), 2 runs (66 atoms): 571 to 761 s each on 16 vCPUs (Intel Xeon).", "r²SCAN+rVV10 relaxations of a coverage's candidates in our DFT code, with other functionals' single points (66 atoms): 3,862 s on 32 vCPUs (Intel Xeon).", "relaxations with a learned potential, and not DFT, 2 runs (66 atoms): 1 s each on one shared H100.", "a look for atoms to remove, on the learned potential PET-MAD-S (1.6): 22 s on 32 vCPUs (AMD EPYC 9755)."]}